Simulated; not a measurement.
{"formula": "Hf3In4", "space_group": "P4/mbm", "property": "orbital make-up of the electronic states", "method": {"name": "r²SCAN, with Löwdin's projections of the states", "program": "our DFT code", "known_error": "In our tests on 61 crystals, our DFT code and VASP agreed within 0.05 eV on a centre and 1 point on a share nine times in ten, but another choice of orbitals often changes a share by 10 to 60% of itself, and typically moves a centre by 0.1 eV, or by 0.3 for an early metal's d and 0.7 for a metal's p."}, "notes": ["Our DFT code projects the states on free atoms' orbitals, made orthogonal by Löwdin's method, and our own script averages over energy, so counts and shares are approximate.", "A shell's centre is the mean energy of the middle 80% of its filled states, over all its element's atoms, and its marks are the means around their 10% and 90% points. Its count includes its share of the bonds, so a formally empty shell has one too.", "Energies are from the Fermi level, and states are counted down to −17 eV. A shell may have gaps between its marks, so its centre is a mean and needn't be a level. Weight in a distant band can pull a mark far out, and the centre too.", "Densities of states are of both spins, and are converged to about 5%, except beside narrow peaks and in dips. Those at the Fermi level are averaged over about 0.1 eV, so beside a steep edge they take in its tail.", "The rest of the states lies in shells that aren't named, such as most elements' outer s, or in no orbital, as between the atoms. Most metals' empty p shells aren't projected on, so their neighbours' counts and shares take in part of that weight.", "These states are calculated without spin–orbit coupling, which would split Hf 5d and In 5p."], "structure": {"cell": {"a": 10.217, "c": 3.114}, "sites": [["Hf", "2c", 0, 0.5, 0.5], ["Hf", "4g", 0.1899, 0.6899, 0], ["In", "8j", 0.0481, 0.2061, 0.5]], "relaxed_in": "r²SCAN", "starting_structure": "a calculated one from the Materials Project"}, "values": {"filled_shells": {"Hf 5d": {"electrons_per_atom": 3.1, "centre_eV": -1.85, "lower_mark_eV": -5.1, "upper_mark_eV": -0.3}, "In 5s": {"electrons_per_atom": 1.1, "centre_eV": -6.0, "lower_mark_eV": -8.6, "upper_mark_eV": -2.5}, "In 5p": {"electrons_per_atom": 2.1, "centre_eV": -3.08, "lower_mark_eV": -7.1, "upper_mark_eV": -0.7}}, "states_at_the_fermi_level_per_eV_per_atom": 0.7, "mean_states_per_eV_per_atom_in_ranges_from_the_fermi_level": {"−1.5 to 0 eV": 0.64, "−0.3 to 0 eV": 0.62, "0 to 0.3 eV": 0.55, "0 to 1.5 eV": 0.65}, "shares_at_the_fermi_level_percent": {"Hf 5d": 68, "In 5p": 24, "In 5s": 4, "the rest": 5}, "states_at_the_fermi_level_per_eV_per_atom_of_its_element": {"Hf 5d": 1.11, "In 5s": 0.043, "In 5p": 0.3}}, "ground_state": {"method": "r²SCAN", "program": "our DFT code", "energy_above_hull_meV_per_atom": 132, "magnetic_order": "none"}, "notes_on_the_results": {"notes": ["Within 1.5 eV of the Fermi level the density of states, per eV and atom and averaged over about 0.1 eV, is highest (0.84) at −1.00 eV. Within 1.5 eV of the Fermi level it is lowest (0.47) at −0.30 eV."]}, "run_times": {"this_property": ["Our DFT code, r²SCAN single point with density of states (14 atoms, 176 k-points, 1,029-point k-mesh for the density of states): 33 s on 16 vCPUs (AMD EPYC)."]}}